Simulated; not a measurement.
{"formula": "CeYH2Cl4", "space_group": "P-6m2", "property": "electric field gradients and quadrupole couplings", "method": {"name": "r²SCAN+rVV10", "program": "dft", "known_error": "In our tests on 74 crystals, none a known magnet or with a U, 83 quadrupole couplings lay typically 10% from the measured ones, but small ones can be far off, and in four salts with nearly degenerate d orbitals Fe's Mössbauer splittings were mostly 1.6 to 3 times too large."}, "notes": ["The gradients are for atoms at rest. Vzz is the tensor's principal value of largest size. A coupling is the size of eQVzz/h, for the isotope's tabulated quadrupole moment Q (Stone, IAEA, INDC(NDS)-0833, 2021). A site's number counts its element's sites in the structure's order.", "Spin–orbit coupling is left out, which can move the gradients at and beside Ce. In our tests it moved some heavy elements' by next to nothing, and Bi's in Bi₂Se₃ by over half.", "The gradients are those of the magnetic state, whose order, uneven filling of the orbitals or slight distortion can give a site a gradient or an asymmetry that the structure's symmetry forbids. Where it makes a site's atoms differ, the largest is given. An NQR line leaves out the hyperfine field of that order, which would split it.", "Our tests had no ²H.", "The remaining notes are on the crystal's structure and ground state.", "r²SCAN leaves the 4f electron of trivalent Ce at the Fermi level, which can make an insulator a metal. A partly filled 4f shell has several states in r²SCAN, and a calculation can end in one that is up to 0.1 eV per atom above the lowest.", "r²SCAN+rVV10 can choose the wrong magnetic order, or give one to a crystal that really has none."], "caution": "The crystal's structure or ground state is in some doubt; see the notes after the results.", "structure": {"cell": {"a": 3.848, "c": 12.921}, "sites": [["Ce", "1a", 0, 0, 0], ["Y", "1b", 0, 0, 0.5], ["H", "1c", "1/3", "2/3", 0], ["H", "1f", "2/3", "1/3", 0.5], ["Cl", "2h", "1/3", "2/3", 0.3673], ["Cl", "2i", "2/3", "1/3", 0.1407]], "relaxed_in": "r²SCAN+rVV10", "starting_structure": "a calculated one from the Open Quantum Materials Database"}, "values": {"sites": {"Ce": {"Vzz_1e21_V_per_m2": null}, "Y": {"Vzz_1e21_V_per_m2": 6.52, "asymmetry": 0.03}, "H1": {"Vzz_1e21_V_per_m2": -0.52, "asymmetry": 0.04, "isotope": "2H", "quadrupole_coupling_size_MHz": 0.036, "highest_NQR_line_MHz": 0.027}, "H2": {"Vzz_1e21_V_per_m2": -0.47, "asymmetry": 0.01, "isotope": "2H", "quadrupole_coupling_size_MHz": 0.032, "highest_NQR_line_MHz": 0.024}, "Cl1": {"Vzz_1e21_V_per_m2": -0.72, "asymmetry": 0.06, "Vzz_axis": "along c", "isotope": "35Cl", "quadrupole_coupling_size_MHz": 1.42, "highest_NQR_line_MHz": 0.712}, "Cl2": {"Vzz_1e21_V_per_m2": 0.71, "asymmetry": 0.27, "Vzz_axis": "at 51° to its shortest bond (to Ce)", "isotope": "35Cl", "quadrupole_coupling_size_MHz": 1.41, "highest_NQR_line_MHz": 0.713}}}, "ground_state": {"method": "r²SCAN+rVV10", "program": "dft", "energy_above_hull_meV_per_atom": 22, "magnetic_order": "antiferromagnetic", "kind_of_order_is_decided_in_this_method": false}, "notes_on_the_results": {"notes": ["In 10²¹ V/m², Vzz comes out as +11.7 (asymmetry 0.12) at Ce. That isn't given as a value, since the f shell may be partly filled, and this calculation can't be relied on for which of its orbitals are filled.", "By Löwdin's projections, Cl1's p orbital along the axis of Vzz holds 1.82 electrons, and the two across it 1.81 each on average; Cl2's p orbital along the axis of Vzz holds 1.79 electrons, and the two across it 1.79 each on average. These counts move charge from anions to cations, so they compare only between sites with like neighbours, and to about 0.03 electron. In our tests an imbalance of under 0.2 electron followed the gradient poorly.", "The remaining notes are on the crystal's structure and ground state.", "The magnetic order is undecided, since the states that were compared may fill their orbitals differently.", "Beside the open 4f shell of trivalent Ce, the gap in r²SCAN+rVV10 usually opens at the 4f levels, and one of this size was typically a third of HSE06's in our tests."]}, "run_times": {"this_property": ["r²SCAN+rVV10 single point with electric field gradients (32 atoms, 64 k-points, spin-polarised): 3.2 min on 16 vCPUs (Intel Xeon).", "r²SCAN+rVV10 single point (32 atoms, 64 k-points, spin-polarised): 4.5 min on 16 vCPUs (Intel Xeon).", "Together these used 2.0 vCPU-hours."]}}